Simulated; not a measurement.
{"formula": "Rh2WO6", "space_group": "P4_2/mnm", "property": "shifts of the vibrations at Γ with pressure", "method": {"name": "harmonic modes at Γ, from force constants by perturbation theory in r²SCAN, in cells with 2% less and more volume, with the shape and atoms relaxed", "program": "The DFT code, with our own scripts for the modes and their slopes", "known_error": "In our only test on a metal, Sb, the slope was nearly twice the measured one, while in 14 insulators without moments, half of 62 measured slopes, all under 10 cm⁻¹ per GPa, were met within 0.4."}, "notes": ["A Grüneisen parameter is −d ln ν/d ln V, and a slope is that times the frequency over the bulk modulus, both at zero pressure and 0 K.", "In our tests, two codes' Grüneisen parameters differed by up to 0.15 for lines above 170 cm⁻¹, and mostly by up to 0.4 for those from 90 to 150, and none under 90 was compared. For a line near 90 cm⁻¹ that pressure softens fast, they were −5.9 and −4.4.", "In our tests on 20 non-magnetic metals in r²SCAN, 1.5 times the k-points along each axis changed the highest line's Grüneisen parameter by 3% or less in 18, and by 10 and 14% in the other two.", "The k-points can move a metal's low modes far: in our tests a denser mesh raised one by half in one metal, and made a large imaginary one real in another.", "The values leave out spin–orbit coupling."], "caution": "Some of these results are doubtful; see the notes after them.", "values": {"highest_mode_slope_cm-1_per_GPa": 4.2, "highest_mode_gruneisen_parameter": 1.3, "least_gruneisen_parameter_of_modes_from_50_cm-1": -6.9, "modes": [{"frequency_cm-1": 93, "symmetry": "Eu", "allowed_in": "infrared", "gruneisen_parameter": 0.9, "slope_cm-1_per_GPa": 0.3, "kinetic_energy_and_motion": "W 70%, Rh 20%"}, {"frequency_cm-1": 128, "symmetry": "B1g", "allowed_in": "Raman", "gruneisen_parameter": -6.9, "slope_cm-1_per_GPa": -3.4, "kinetic_energy_and_motion": "O 100%"}, {"frequency_cm-1": 134, "symmetry": "B1u", "allowed_in": "neither Raman nor infrared", "gruneisen_parameter": 0.7, "slope_cm-1_per_GPa": 0.3, "kinetic_energy_and_motion": "W 73%"}, {"frequency_cm-1": 171, "symmetry": "A2u", "allowed_in": "infrared", "gruneisen_parameter": 0.33, "slope_cm-1_per_GPa": 0.2, "kinetic_energy_and_motion": "W 56%, Rh 26%, O 18%"}, {"frequency_cm-1": 180, "symmetry": "Eg", "allowed_in": "Raman", "gruneisen_parameter": 0.42, "slope_cm-1_per_GPa": 0.3, "kinetic_energy_and_motion": "Rh 85%"}, {"frequency_cm-1": 190, "symmetry": "B1u", "allowed_in": "neither Raman nor infrared", "gruneisen_parameter": 0.61, "slope_cm-1_per_GPa": 0.5, "kinetic_energy_and_motion": "Rh 72%, W 19%"}, {"frequency_cm-1": 207, "symmetry": "Eu", "allowed_in": "infrared", "gruneisen_parameter": 1.0, "slope_cm-1_per_GPa": 0.8, "kinetic_energy_and_motion": "W 58%, Rh 32%"}, {"frequency_cm-1": 258, "symmetry": "A2g", "allowed_in": "neither Raman nor infrared", "gruneisen_parameter": -0.63, "slope_cm-1_per_GPa": -0.6, "kinetic_energy_and_motion": "O 100%"}, {"frequency_cm-1": 262, "symmetry": "Eg", "allowed_in": "Raman", "gruneisen_parameter": 1.93, "slope_cm-1_per_GPa": 2.0, "kinetic_energy_and_motion": "Rh 97%"}, {"frequency_cm-1": 268, "symmetry": "Eu", "allowed_in": "infrared", "gruneisen_parameter": 1.14, "slope_cm-1_per_GPa": 1.2, "kinetic_energy_and_motion": "Rh 47%, W 27%, O 26%"}, {"frequency_cm-1": 273, "symmetry": "B2g", "allowed_in": "Raman", "gruneisen_parameter": 1.08, "slope_cm-1_per_GPa": 1.1, "kinetic_energy_and_motion": "Rh 87%"}, {"frequency_cm-1": 277, "symmetry": "A1u", "allowed_in": "neither Raman nor infrared", "gruneisen_parameter": -0.73, "slope_cm-1_per_GPa": -0.8, "kinetic_energy_and_motion": "O 100%"}, {"frequency_cm-1": 292, "symmetry": "A1g", "allowed_in": "Raman", "gruneisen_parameter": 1.11, "slope_cm-1_per_GPa": 1.3, "kinetic_energy_and_motion": "Rh 97%"}, {"frequency_cm-1": 316, "symmetry": "Eu", "allowed_in": "infrared", "gruneisen_parameter": 0.79, "slope_cm-1_per_GPa": 1.0, "kinetic_energy_and_motion": "O 72%, Rh 27%"}, {"frequency_cm-1": 321, "symmetry": "B2u", "allowed_in": "neither Raman nor infrared", "gruneisen_parameter": -0.2, "slope_cm-1_per_GPa": -0.2, "kinetic_energy_and_motion": "O 100%"}, {"frequency_cm-1": 322, "symmetry": "Eg", "allowed_in": "Raman", "gruneisen_parameter": 0.12, "slope_cm-1_per_GPa": 0.1, "kinetic_energy_and_motion": "O 98%"}, {"frequency_cm-1": 359, "symmetry": "Eu", "allowed_in": "infrared", "gruneisen_parameter": 0.51, "slope_cm-1_per_GPa": 0.7, "kinetic_energy_and_motion": "O 81%, Rh 18%"}, {"frequency_cm-1": 400, "symmetry": "A2g", "allowed_in": "neither Raman nor infrared", "gruneisen_parameter": 0.32, "slope_cm-1_per_GPa": 0.5, "kinetic_energy_and_motion": "O 100%"}, {"frequency_cm-1": 410, "symmetry": "B1g", "allowed_in": "Raman", "gruneisen_parameter": 0.4, "slope_cm-1_per_GPa": 0.6, "kinetic_energy_and_motion": "O 100%"}, {"frequency_cm-1": 459, "symmetry": "Eu", "allowed_in": "infrared", "gruneisen_parameter": 1.99, "slope_cm-1_per_GPa": 3.5, "kinetic_energy_and_motion": "O 94%; stretches Rh–O"}, {"frequency_cm-1": 463, "symmetry": "Eg", "allowed_in": "Raman", "gruneisen_parameter": 2.08, "slope_cm-1_per_GPa": 3.7, "kinetic_energy_and_motion": "O 91%; stretches Rh–O"}, {"frequency_cm-1": 466, "symmetry": "B1u", "allowed_in": "neither Raman nor infrared", "gruneisen_parameter": 2.64, "slope_cm-1_per_GPa": 4.8, "kinetic_energy_and_motion": "O 95%; stretches Rh–O"}, {"frequency_cm-1": 470, "symmetry": "A2u", "allowed_in": "infrared", "gruneisen_parameter": 2.38, "slope_cm-1_per_GPa": 4.4, "kinetic_energy_and_motion": "O 78%, Rh 21%; stretches Rh–O"}, {"frequency_cm-1": 554, "symmetry": "Eu", "allowed_in": "infrared", "gruneisen_parameter": 3.0, "slope_cm-1_per_GPa": 6.5, "kinetic_energy_and_motion": "O 93%; stretches Rh–O"}, {"frequency_cm-1": 559, "symmetry": "A2u", "allowed_in": "infrared", "gruneisen_parameter": 1.33, "slope_cm-1_per_GPa": 2.9, "kinetic_energy_and_motion": "O 89%; stretches Rh–O"}, {"frequency_cm-1": 561, "symmetry": "Eg", "allowed_in": "Raman", "gruneisen_parameter": 1.27, "slope_cm-1_per_GPa": 2.8, "kinetic_energy_and_motion": "O 98%; stretches Rh–O"}, {"frequency_cm-1": 562, "symmetry": "A1g", "allowed_in": "Raman", "gruneisen_parameter": 1.9, "slope_cm-1_per_GPa": 4.2, "kinetic_energy_and_motion": "O 97%; stretches Rh–O"}, {"frequency_cm-1": 576, "symmetry": "B1u", "allowed_in": "neither Raman nor infrared", "gruneisen_parameter": 1.23, "slope_cm-1_per_GPa": 2.8, "kinetic_energy_and_motion": "O 91%; stretches Rh–O"}, {"frequency_cm-1": 610, "symmetry": "B2g", "allowed_in": "Raman", "gruneisen_parameter": 1.66, "slope_cm-1_per_GPa": 3.9, "kinetic_energy_and_motion": "O 89%; stretches Rh–O"}, {"frequency_cm-1": 650, "symmetry": "Eu", "allowed_in": "infrared", "gruneisen_parameter": 1.96, "slope_cm-1_per_GPa": 5.0, "kinetic_energy_and_motion": "O 94%; stretches W–O and Rh–O"}, {"frequency_cm-1": 680, "symmetry": "A1g", "allowed_in": "Raman", "gruneisen_parameter": 2.04, "slope_cm-1_per_GPa": 5.4, "kinetic_energy_and_motion": "O 100%; stretches Rh–O and W–O"}, {"frequency_cm-1": 693, "symmetry": "Eg", "allowed_in": "Raman", "gruneisen_parameter": 2.08, "slope_cm-1_per_GPa": 5.6, "kinetic_energy_and_motion": "O 96%; stretches Rh–O and W–O"}, {"frequency_cm-1": 697, "symmetry": "B2g", "allowed_in": "Raman", "gruneisen_parameter": 1.99, "slope_cm-1_per_GPa": 5.4, "kinetic_energy_and_motion": "O 99%; stretches W–O and Rh–O"}, {"frequency_cm-1": 727, "symmetry": "A2u", "allowed_in": "infrared", "gruneisen_parameter": 1.8, "slope_cm-1_per_GPa": 5.1, "kinetic_energy_and_motion": "O 95%; stretches W–O and Rh–O"}, {"frequency_cm-1": 756, "symmetry": "B1u", "allowed_in": "neither Raman nor infrared", "gruneisen_parameter": 1.66, "slope_cm-1_per_GPa": 4.9, "kinetic_energy_and_motion": "O 92%; stretches W–O and Rh–O"}, {"frequency_cm-1": 816, "symmetry": "B2g", "allowed_in": "Raman", "gruneisen_parameter": 1.29, "slope_cm-1_per_GPa": 4.1, "kinetic_energy_and_motion": "O 99%; stretches W–O and Rh–O"}, {"frequency_cm-1": 826, "symmetry": "A1g", "allowed_in": "Raman", "gruneisen_parameter": 1.3, "slope_cm-1_per_GPa": 4.2, "kinetic_energy_and_motion": "O 99%; stretches W–O and Rh–O"}], "bulk_modulus_GPa": 257, "percent_change_of_axes_for_1_percent_of_volume": {"a": 0.37, "c": 0.27}}, "structure": {"cell": {"a": 4.619, "c": 9.093}, "sites": [["Rh", "4e", 0, 0, 0.3318], ["W", "2a", 0, 0, 0], ["O", "4f", 0.2999, 0.2999, 0], ["O", "8j", 0.3041, 0.3041, 0.344]], "relaxed_in": "r²SCAN", "starting_structure": "a calculated one from the Materials Cloud three-dimensional crystals database, as copied in the data set Massive Atomic Diversity"}, "ground_state": {"method": "r²SCAN", "program": "dft", "energy_above_hull_meV_per_atom": 0, "magnetic_order": "none"}, "notes_on_the_results": {"notes": ["If it's really a metal, free electrons largely hide the infrared lines.", "Its harmonic spectrum, by frozen waves, has a mode of 74i cm⁻¹ at X, so the crystal may distort at 0 K, and all of this is for the undistorted structure.", "The remaining notes are on the crystal's structure and ground state.", "The ground state's bands, in r²SCAN, touch or overlap only slightly, and that functional can close a real gap."]}, "run_times": {"this_property": ["r²SCAN relaxation in a fixed cell, 5 runs (18 atoms, 486 k-points): from 14 s (1 step) to 23 s (6 steps) on 16 vCPUs (AMD EPYC), summing to 87 s.", "r²SCAN DFPT Γ-point phonons with their ground state, 3 runs (18 atoms, 486 k-points): 21 to 26 min each on 16 vCPUs (AMD EPYC), summing to 70 min.", "Together these used 19 vCPU-hours."]}}